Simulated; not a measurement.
{"formula": "SrNb2V2O11", "space_group": "Cm", "property": "surface energy and band edges", "of": {"face": "(1 0 -1)", "terminations": ["2 O (out of 3 O), with Sr at 0.31 Å beneath it as cut", "O (out of 3 O), with VO3 at 1.57 Å beneath it as cut"]}, "method": {"name": "r²SCAN on a slab", "program": "dft"}, "notes": ["The cut shares one plane's atoms unevenly between the two sides, and a face that ends in a whole plane can have very different values.", "The cut breaks 4.9 Nb–O (1.90 to 2.07 Å) and 4.9 Sr–O (2.58 to 2.61 Å) bonds per nm², for the two new faces together.", "The slab's two sides differ, so its energy and stress are their means, and any pair of numbers is in the order of the terminations.", "The slab is bare and stoichiometric. A learned potential (PET-OMat) chose its cut.", "The remaining notes are on the crystal's structure and ground state.", "In our tests on thirteen oxides of pentavalent V, the gap in r²SCAN was from 13% narrower than the measured one to 30% wider, and more often wider."], "caution": "Some of these results are doubtful; see the notes after them.", "structure": {"cell": {"a": 9.526, "b": 5.552, "c": 9.504, "beta": 109.22}, "sites": [["Sr", "2a", 0, 0, 0], ["Nb", "2a", 0.0863, 0, 0.3896], ["Nb", "2a", 0.8271, 0, 0.6116], ["V", "2a", 0.3659, 0, 0.185], ["V", "2a", 0.5735, 0, 0.8157], ["O", "2a", 0.2326, 0, 0.2714], ["O", "2a", 0.2718, 0, 1.0063], ["O", "2a", 0.5986, 0, -0.0057], ["O", "2a", 0.7466, 0, 0.7896], ["O", "2a", 0.9269, 0, 0.4687], ["O", "4b", 0.192, 0.2505, 0.5164], ["O", "4b", 0.4745, 0.2593, 0.2262], ["O", "4b", 0.4743, 0.2592, 0.7445]], "relaxed_in": "r²SCAN", "starting_structure": "a calculated one from the Open Quantum Materials Database", "slab": {"atoms": 80, "thickness_A": 19.4, "surface_cell": {"a": 5.55, "b": 11.02, "gamma": 90.0}}}, "values": {"mean_surface_energy_J_per_m2": null, "ionisation_energy_eV": null, "electron_affinity_eV": null}, "ground_state": {"method": "r²SCAN", "program": "dft", "energy_above_hull_meV_per_atom": 0, "magnetic_order": "none"}, "notes_on_the_results": {"notes": ["As cut, the slab has an electric field inside, from a polar cut or from charge that passes between its sides, and it wasn't relaxed. Another termination of this face needn't have one. Such a field tilts a slab's levels, and makes its energy depend on its thickness. So its figures are unreliable, and none is given as a value."], "on_the_method": {"known_error": "None applies, since it gives no value."}}, "run_times": {"this_property": ["The learned potential PET-OMat, first guess at the structure, which DFT may not use (16 atoms): 14 s on 4 vCPUs (Intel Xeon).", "The learned potential PET-OMat, screening and relaxations of candidate slabs, 6 runs (at most 128 atoms): from 4.5 min (1 face) to 19 min (13 faces) on 16 vCPUs, summing to 47 min.", "r²SCAN single point, 20 runs: from 15 s (32 atoms, 36 k-points) to 15 min (160 atoms, 25 k-points, cell with vacuum) on 16 vCPUs (AMD EPYC), summing to 64 min.", "r²SCAN single point, 4 runs (16 atoms): from 22 s (56 k-points) to 35 s (72 k-points) on 4 vCPUs (AMD EPYC), summing to 1.8 min.", "r²SCAN single point with band energies (16 atoms, 32 k-points, bands at 1 k-point): 11 s on 4 vCPUs (AMD EPYC).", "HSE06 single point (16 atoms, 32 k-points): 21 s on 16 vCPUs (AMD EPYC).", "Together these used 30 vCPU-hours.", "These runs were for 7 cuts of its faces together."]}}